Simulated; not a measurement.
{"formula": "C11H18N8O3", "space_group": "Pmn2_1", "property": "band gap", "method": {"name": "HSE06, without phonons or spin–orbit coupling, but for the values that name the coupling", "program": "dft", "known_error": "In our tests on crystals of molecules or rare-gas atoms, HSE06's gap was 2 to 4.6 eV narrower than our G₀W₀'s and 3.8 narrower than one measured band gap, though 0.3 above one edge of absorption."}, "notes": ["Coordinates of k are in the reciprocal axes of the conventional cell."], "structure": {"cell": {"a": 9.45, "b": 8.804, "c": 8.684}, "sites": [["C", "2a", 0, 0.0544, 0], ["C", "2a", 0, 0.0529, 0.1773], ["C", "2a", 0, 0.2087, 0.2529], ["C", "2a", 0, 0.2701, 0.7494], ["C", "2a", 0, 0.6542, 0.2763], ["C", "2a", 0, 0.8599, 0.771], ["C", "2a", 0, 0.8859, 0.9438], ["C", "4b", 0.1193, 0.5533, 0.0726], ["C", "4b", 0.134, 0.1259, 0.9388], ["H", "2a", 0, 0.1968, 0.3779], ["H", "2a", 0, 0.7376, 0.749], ["H", "4b", 0.0913, 0.7707, 0.451], ["H", "4b", 0.0938, 0.9073, 0.7156], ["H", "4b", 0.0931, -0.0113, 0.2136], ["H", "4b", 0.0939, 0.2741, 0.221], ["H", "4b", 0.0936, 0.8345, 0.9961], ["H", "4b", 0.1654, 0.443, 0.5535], ["H", "4b", 0.2162, 0.2675, 0.7697], ["H", "4b", 0.245, 0.4821, 0.8955], ["O", "2a", 0, 0.3595, 0.6411], ["O", "4b", 0.2497, 0.0982, 0.9949], ["N", "2a", 0, 0.515, 0.999], ["N", "2a", 0, 0.7215, 0.4144], ["N", "4b", 0.1236, 0.2178, 0.8119], ["N", "4b", 0.1261, 0.622, 0.2119], ["N", "4b", 0.2426, 0.5221, 1.0044]], "relaxed_in": "r²SCAN+rVV10", "starting_structure": "a measured one from the Crystallography Open Database"}, "values": {"band_gap_eV": 4.85, "gap_type": "direct", "valence_top_at": "zone-boundary point k = (0, 0.5, 0)", "conduction_bottom_at": "zone-boundary point k = (0, 0.5, 0)", "least_direct_gap_eV": 4.85, "band_gap_with_spin_orbit_eV": 4.85}, "ground_state": {"method": "r²SCAN+rVV10", "program": "dft", "energy_above_hull_meV_per_atom": 86, "band_gap_eV": 3.85, "magnetic_order": "none"}, "notes_on_the_results": {"notes": ["The valence bands are as high at Γ, to within 0.01 eV.", "Spin–orbit coupling doesn't change the gap in r²SCAN on this structure, and so is taken not to change HSE06's."]}, "run_times": {"this_property": ["HSE06 single point with band energies (80 atoms, 8 k-points, bands at 4 k-points): 40 s on 32 vCPUs (Intel Xeon).", "r²SCAN single point, 2 runs (80 atoms): 24 s (3×3×3 k-mesh) and 36 s (54 k-points) on 16 vCPUs (Intel Xeon).", "r²SCAN single point with band energies, 2 runs (80 atoms, 3×3×3 k-mesh): 24 s (bands at 8 k-points) and 68 s (bands at 43 k-points) on 16 vCPUs (Intel Xeon).", "r²SCAN+SOC single point with band energies (80 atoms, 3×3×3 k-mesh, with a search for the band edges over many further k-points): 6.7 min on 16 vCPUs (Intel Xeon).", "Together these used 2.8 vCPU-hours.", "Of these, the runs added for a study of the band edges with spin–orbit coupling (methods run: r²SCAN, r²SCAN+SOC) used 2.5 vCPU-hours.", "A calculation may also rest on runs that weren't added for it."]}}